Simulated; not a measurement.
{"series": "Reduction of Cu(II) with n × malonate, at a net charge of +2 − 2n, to Cu(I), with no proton", "what_changes": "the number of ligands, n", "about": "These values are gathered from the members' own records, and the series may have further members that aren't given here. A pair of members is compared in the methods that have both. The methods disagree on it if two put it in opposite orders, each by more than any stated margin, and it's otherwise too close to tell if one is within that margin. Signs are counted likewise. A percentage is null where the mean size is within the margin. Agreement between methods doesn't show that they're right.", "quantities": [{"quantity": "standard potential against the hydrogen electrode, in V, with 12 outer waters", "methods_and_checks": ["Single points in def2-TZVPD and SMD water, with any CCSD(T) in a local approximation (DLPNO) and near its basis limit, on B3LYP-D4's structures and vibrations of the lowest forms that a learned potential proposed, at 25 °C. Any CCSD(T) has ωB97M-V's outer waters. All methods share their arrangements, which scatter by about 6 kJ/mol a solute, so small differences between members may be chance. Against 76 potentials that were measured, or follow from measured constants, ωB97M-V's values with 12 outer waters were 0.20 V off on average (34% of their mean size), with a mean error of +0.12. The other methods' average misses were: PBE0-D3(BJ) 0.19, r²SCAN-D4 0.31, CCSD(T) 0.08 (on 12). Between like-charged cases that differ only in the ion or the ligand, the 104 changes were off by 35% of their measured mean size, and 96% of the 83 of 0.2 V or more had the right sign. Within one oxidation state, the 46 changes were off by 14% of their measured mean size, and 100% of the 35 of 0.2 V or more had the right sign. The check of ωB97M-V, whose marks were 0.3 V, 50% and 85%, was passed."], "members": [{"member": "n = 1", "note": "[Cu(C₃H₂O₄)(H₂O)₃] + e⁻ ⇌ [Cu(C₃H₂O₄)(H₂O)₂]⁻ + H₂O.", "ωB97M-V": -0.12, "PBE0-D3(BJ)": -0.07, "r²SCAN-D4": -0.3}, {"member": "n = 2", "note": "[Cu(C₃H₂O₄)₂(H₂O)]²⁻ + e⁻ ⇌ [Cu(C₃H₂O₄)₂(H₂O)]³⁻.", "ωB97M-V": -0.38, "PBE0-D3(BJ)": -0.33, "r²SCAN-D4": -0.56}], "agreement": {"margin": 0.05, "all methods": {"on_each_member's_sign": {"agree": 2, "disagree": 0}, "on_each_pair's_order": {"agree": 1, "disagree": 0}}, "PBE0-D3(BJ) against ωB97M-V": {"on_each_member's_sign": {"agree": 2, "disagree": 0}, "on_each_pair's_order": {"agree": 1, "disagree": 0}, "mean_difference": 0.05, "mean_absolute_difference_as_percent_of_the_mean_size": 20.0, "mean_absolute_difference_in_changes_between_members_as_percent_of_their_mean_size": 0.0}, "r²SCAN-D4 against ωB97M-V": {"on_each_member's_sign": {"agree": 2, "disagree": 0}, "on_each_pair's_order": {"agree": 1, "disagree": 0}, "mean_difference": -0.18, "mean_absolute_difference_as_percent_of_the_mean_size": 72.0, "mean_absolute_difference_in_changes_between_members_as_percent_of_their_mean_size": 0.0}}}, {"quantity": "standard potential against the hydrogen electrode, in V, with no outer waters", "methods_and_checks": ["Single points in def2-TZVPD and SMD water, with any CCSD(T) in a local approximation (DLPNO) and near its basis limit, on B3LYP-D4's structures and vibrations of the lowest forms that a learned potential proposed, at 25 °C. Each species' form was chosen by ωB97M-V, allowing for outer waters, and so needn't be its lowest without them, or in another method. Against 76 potentials that were measured, or follow from measured constants, ωB97M-V's values with no outer waters were 0.47 V off on average (83% of their mean size), with a mean error of +0.43. The other methods' average misses were: PBE0-D3(BJ) 0.36, r²SCAN-D4 0.27, LC-ωPBE-D3(BJ) 0.44, CCSD(T) 0.29 (on 12). Between like-charged cases that differ only in the ion or the ligand, the 104 changes were off by 29% of their measured mean size, and 99% of the 83 of 0.2 V or more had the right sign. Within one oxidation state, the 46 changes were off by 18% of their measured mean size, and 100% of the 35 of 0.2 V or more had the right sign. The check of ωB97M-V, whose marks were 0.3 V, 50% and 85%, was missed."], "members": [{"member": "n = 1", "note": "[Cu(C₃H₂O₄)(H₂O)₃] + e⁻ ⇌ [Cu(C₃H₂O₄)(H₂O)₂]⁻ + H₂O.", "ωB97M-V": 0.07, "PBE0-D3(BJ)": -0.16, "r²SCAN-D4": -0.37, "LC-ωPBE-D3(BJ)": 0.04}, {"member": "n = 2", "note": "[Cu(C₃H₂O₄)₂(H₂O)]²⁻ + e⁻ ⇌ [Cu(C₃H₂O₄)₂(H₂O)]³⁻.", "ωB97M-V": -0.48, "PBE0-D3(BJ)": -0.68, "r²SCAN-D4": -0.87, "LC-ωPBE-D3(BJ)": -0.5}], "agreement": {"margin": 0.05, "all methods": {"on_each_member's_sign": {"agree": 1, "disagree": 1}, "on_each_pair's_order": {"agree": 1, "disagree": 0}}, "PBE0-D3(BJ) against ωB97M-V": {"on_each_member's_sign": {"agree": 1, "disagree": 1}, "on_each_pair's_order": {"agree": 1, "disagree": 0}, "mean_difference": -0.215, "mean_absolute_difference_as_percent_of_the_mean_size": 78.2, "mean_absolute_difference_in_changes_between_members_as_percent_of_their_mean_size": 5.5}, "r²SCAN-D4 against ωB97M-V": {"on_each_member's_sign": {"agree": 1, "disagree": 1}, "on_each_pair's_order": {"agree": 1, "disagree": 0}, "mean_difference": -0.415, "mean_absolute_difference_as_percent_of_the_mean_size": 150.9, "mean_absolute_difference_in_changes_between_members_as_percent_of_their_mean_size": 9.1}, "LC-ωPBE-D3(BJ) against ωB97M-V": {"on_each_member's_sign": {"agree": 1, "disagree": 0, "too_close_to_tell": 1}, "on_each_pair's_order": {"agree": 1, "disagree": 0}, "mean_difference": -0.025, "mean_absolute_difference_as_percent_of_the_mean_size": 9.1, "mean_absolute_difference_in_changes_between_members_as_percent_of_their_mean_size": 1.8}}}]}